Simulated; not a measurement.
{"formula": "HfNi3Pt4", "space_group": "I4/mmm", "property": "Bader charges", "method": {"name": "r²SCAN, with Bader's analysis of the density", "program": "our DFT code", "known_error": "In our tests on over 100 crystals, our DFT code's and VASP's mean charges of an element differed by 0.01 e in the median, and by about 0.3 e at most, in perchlorates, where our DFT code's match a calculation with all the electrons."}, "notes": ["Sites are numbered by element in the order of the structure's list, and are given only where an element's atoms differ by 0.05 e or more.", "A Bader charge is not an oxidation state: in a salt it's usually smaller, and in an alloy it also counts how the atoms share the space.", "Our own script averages the atoms' charges, and gives any maximum of the density on a bond between two like atoms of a non-metal or metalloid to those atoms.", "Electrons between the atoms, as in an electride, count as an atom's unless the density has a maximum there.", "The values leave out spin–orbit coupling.", "The remaining notes are on the crystal's structure and ground state.", "r²SCAN can give a metal moments that are too large, or that the real one lacks, and can choose the wrong order."], "caution": "The crystal's structure or ground state is in some doubt; see the notes after the results.", "structure": {"cell": {"a": 3.9, "c": 14.869}, "sites": [["Hf", "2a", 0, 0, 0], ["Ni", "2b", 0, 0, 0.5], ["Ni", "4e", 0, 0, 0.2531], ["Pt", "8g", 0, 0.5, 0.1305]], "relaxed_in": "r²SCAN", "starting_structure": "a calculated one from the Alexandria database"}, "values": {"mean_charges_e": {"Hf": 1.92, "Ni": 0.27, "Pt": -0.69}, "charges_of_unlike_sites_e": {"Ni1": 0.01, "Ni2": 0.4}, "mean_basin_volumes_Å3": {"Hf": 11.3, "Ni": 10.6, "Pt": 17.5}}, "ground_state": {"method": "r²SCAN", "program": "our DFT code", "energy_above_hull_meV_per_atom": 94, "magnetic_order": "ferromagnetic", "kind_of_order_is_decided_in_this_method": false}, "notes_on_the_results": {"notes": ["The remaining notes are on the crystal's structure and ground state.", "The magnetic order is undecided, since the lowest states are too close to rank with confidence."]}, "run_times": {"this_property": ["Our DFT code, r²SCAN single point with Bader charges (8 atoms, 1,152 k-points, spin-polarised): 41 s on 16 vCPUs (AMD EPYC)."]}}